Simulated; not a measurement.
{"series": "Core levels after adsorption of TaCl5 on monoclinic HfO₂(-111)", "what_changes": "how the surface is ended", "about": "These values are gathered from the members' own records, and the series may have further members that aren't given here. A pair of members is compared in the methods that have both. The methods disagree on it if two put it in opposite orders, each by more than any stated margin, and it's otherwise too close to tell if one is within that margin. Signs are counted likewise. A percentage is null where the mean size is within the margin. Agreement between methods doesn't show that they're right.", "quantities": [{"quantity": "Ta 4f7/2 binding energy from the clean face's vacuum level, in eV", "methods_and_checks": ["Plane-wave PAW DFT in VASP 6.6.1, as the difference of total energies with and without a core hole, corrected on a surface for the hole's periodic images. Each functional takes the same structure, which r²SCAN+rVV10 in our DFT code relaxed, mostly from a learned potential's proposal. Each element's binding energies are tied to one measured line, so the functionals' agreement on their size shows little, and it's their changes between members that test them. The runs have a frozen core, and on our test molecules r²SCAN's 2p shifts of Al, Si, P and S were on average 6 to 7% larger than all-electron PySCF's, by up to 0.6 eV, and some metals' were off by as large a share or more. A small shift whose initial- and final-state parts nearly cancel can be off by a larger one. A member with unlike atoms of an element gives the sort that its note names. Unless the quantity names an element, that atom can be of another element from one member to the next, as the one that binds comes first. Outside metals each face has its own zero, its vacuum level, so a change of binding energy between faces includes that of their potentials, and spectra wouldn't show it as it stands. Members can differ in their site and coverage, and their own records have the known errors."], "members": [{"member": "bare monoclinic HfO₂(-111)", "note": "4f7/2 of Ta in TaCl5, bonded to 5 Cl, and to O of the surface; its sort is unchecked against measurements", "r²SCAN": 32.09, "HSE06": 32.16, "PBEsol": 31.45}, {"member": "fluorinated monoclinic HfO₂(-111), with 18.3 F per nm²", "note": "4f7/2 of Ta in TaCl5, bonded to 5 Cl, and to F of the surface; its own record has a doubt; its sort is unchecked against measurements", "r²SCAN": 34.35, "HSE06": 34.42, "PBEsol": 33.64}, {"member": "hydroxylated monoclinic HfO₂(-111), with 2.3 terminal OH and 2.3 bridging OH per nm²", "note": "4f7/2 of Ta in TaCl5, bonded to 5 Cl, and to O of the surface; its own record has a doubt; its sort is unchecked against measurements. Its energy was slow to settle, probably as electrons drifted into a level that the hole pulls down, so every functional's value may include some or all of that transfer.", "r²SCAN": 31.95, "HSE06": 32.05, "PBEsol": 31.29}], "agreement": {"margin": 0.1, "all methods": {"on_each_member's_sign": {"agree": 3, "disagree": 0}, "on_each_pair's_order": {"agree": 3, "disagree": 0}}, "HSE06 against r²SCAN": {"on_each_member's_sign": {"agree": 3, "disagree": 0}, "on_each_pair's_order": {"agree": 3, "disagree": 0}, "mean_difference": 0.08, "mean_absolute_difference_as_percent_of_the_mean_size": 0.2, "mean_absolute_difference_in_changes_between_members_as_percent_of_their_mean_size": 1.3}, "PBEsol against r²SCAN": {"on_each_member's_sign": {"agree": 3, "disagree": 0}, "on_each_pair's_order": {"agree": 3, "disagree": 0}, "mean_difference": -0.67, "mean_absolute_difference_as_percent_of_the_mean_size": 2.0, "mean_absolute_difference_in_changes_between_members_as_percent_of_their_mean_size": 2.9}}}, {"quantity": "shift from free TaCl5's Ta bonded to 5 Cl, in eV", "methods_and_checks": ["Plane-wave PAW DFT in VASP 6.6.1, as the difference of total energies with and without a core hole, corrected on a surface for the hole's periodic images. Each functional takes the same structure, which r²SCAN+rVV10 in our DFT code relaxed, mostly from a learned potential's proposal. Each element's binding energies are tied to one measured line, so the functionals' agreement on their size shows little, and it's their changes between members that test them. The runs have a frozen core, and on our test molecules r²SCAN's 2p shifts of Al, Si, P and S were on average 6 to 7% larger than all-electron PySCF's, by up to 0.6 eV, and some metals' were off by as large a share or more. A small shift whose initial- and final-state parts nearly cancel can be off by a larger one. A member with unlike atoms of an element gives the sort that its note names. Unless the quantity names an element, that atom can be of another element from one member to the next, as the one that binds comes first. Outside metals each face has its own zero, its vacuum level, so a change of binding energy between faces includes that of their potentials, and spectra wouldn't show it as it stands. Members can differ in their site and coverage, and their own records have the known errors."], "members": [{"member": "bare monoclinic HfO₂(-111)", "note": "4f7/2 of Ta in TaCl5, bonded to 5 Cl, and to O of the surface; counted from free TaCl5's Ta bonded to 5 Cl; its sort is unchecked against measurements", "r²SCAN": -1.76, "HSE06": -1.68, "PBEsol": -1.8}, {"member": "fluorinated monoclinic HfO₂(-111), with 18.3 F per nm²", "note": "4f7/2 of Ta in TaCl5, bonded to 5 Cl, and to F of the surface; counted from free TaCl5's Ta bonded to 5 Cl; its own record has a doubt; its sort is unchecked against measurements", "r²SCAN": 0.5, "HSE06": 0.57, "PBEsol": 0.39}, {"member": "hydroxylated monoclinic HfO₂(-111), with 2.3 terminal OH and 2.3 bridging OH per nm²", "note": "4f7/2 of Ta in TaCl5, bonded to 5 Cl, and to O of the surface; counted from free TaCl5's Ta bonded to 5 Cl; its own record has a doubt; its sort is unchecked against measurements. Its energy was slow to settle, probably as electrons drifted into a level that the hole pulls down, so every functional's value may include some or all of that transfer.", "r²SCAN": -1.9, "HSE06": -1.8, "PBEsol": -1.96}], "agreement": {"margin": 0.1, "all methods": {"on_each_member's_sign": {"agree": 3, "disagree": 0}, "on_each_pair's_order": {"agree": 3, "disagree": 0}}, "HSE06 against r²SCAN": {"on_each_member's_sign": {"agree": 3, "disagree": 0}, "on_each_pair's_order": {"agree": 3, "disagree": 0}, "mean_difference": 0.0833, "mean_absolute_difference_as_percent_of_the_mean_size": 6.0, "mean_absolute_difference_in_changes_between_members_as_percent_of_their_mean_size": 1.2}, "PBEsol against r²SCAN": {"on_each_member's_sign": {"agree": 3, "disagree": 0}, "on_each_pair's_order": {"agree": 3, "disagree": 0}, "mean_difference": -0.07, "mean_absolute_difference_as_percent_of_the_mean_size": 5.0, "mean_absolute_difference_in_changes_between_members_as_percent_of_their_mean_size": 2.9}}}, {"quantity": "Cl 2p3/2 binding energy from the clean face's vacuum level, in eV", "methods_and_checks": ["Plane-wave PAW DFT in VASP 6.6.1, as the difference of total energies with and without a core hole, corrected on a surface for the hole's periodic images. Each functional takes the same structure, which r²SCAN+rVV10 in our DFT code relaxed, mostly from a learned potential's proposal. Each element's binding energies are tied to one measured line, so the functionals' agreement on their size shows little, and it's their changes between members that test them. The runs have a frozen core, and on our test molecules r²SCAN's 2p shifts of Al, Si, P and S were on average 6 to 7% larger than all-electron PySCF's, by up to 0.6 eV, and some metals' were off by as large a share or more. A small shift whose initial- and final-state parts nearly cancel can be off by a larger one. A member with unlike atoms of an element gives the sort that its note names. Unless the quantity names an element, that atom can be of another element from one member to the next, as the one that binds comes first. Outside metals each face has its own zero, its vacuum level, so a change of binding energy between faces includes that of their potentials, and spectra wouldn't show it as it stands. Members can differ in their site and coverage, and their own records have the known errors."], "members": [{"member": "bare monoclinic HfO₂(-111)", "note": "2p3/2 of Cl in TaCl5, bonded to Ta, and to Hf of the surface; its sort is unchecked against measurements", "r²SCAN": 203.98, "HSE06": 204.01, "PBEsol": 203.99}, {"member": "fluorinated monoclinic HfO₂(-111), with 18.3 F per nm²", "note": "2p3/2 of Cl in TaCl5, bonded to Ta, and to Hf of the surface; its own record has a doubt; its sort is unchecked against measurements", "r²SCAN": 206.15, "HSE06": 206.26, "PBEsol": 206.07}, {"member": "hydroxylated monoclinic HfO₂(-111), with 2.3 terminal OH and 2.3 bridging OH per nm²", "note": "2p3/2 of Cl in TaCl5, bonded to Ta, and to Hf of the surface; the mean of 1 at 203.80 and 1 at 204.23 in r²SCAN; its sort is unchecked against measurements", "r²SCAN": 204.01, "HSE06": 204.05, "PBEsol": 203.99}], "agreement": {"margin": 0.1, "all methods": {"on_each_member's_sign": {"agree": 3, "disagree": 0}, "on_each_pair's_order": {"agree": 2, "disagree": 0, "too_close_to_tell": 1}}, "HSE06 against r²SCAN": {"on_each_member's_sign": {"agree": 3, "disagree": 0}, "on_each_pair's_order": {"agree": 2, "disagree": 0, "too_close_to_tell": 1}, "mean_difference": 0.06, "mean_absolute_difference_as_percent_of_the_mean_size": 0.0, "mean_absolute_difference_in_changes_between_members_as_percent_of_their_mean_size": 3.7}, "PBEsol against r²SCAN": {"on_each_member's_sign": {"agree": 3, "disagree": 0}, "on_each_pair's_order": {"agree": 2, "disagree": 0, "too_close_to_tell": 1}, "mean_difference": -0.03, "mean_absolute_difference_as_percent_of_the_mean_size": 0.0, "mean_absolute_difference_in_changes_between_members_as_percent_of_their_mean_size": 4.1}}}, {"quantity": "shift from free TaCl5's Cl bonded to Ta, in eV", "methods_and_checks": ["Plane-wave PAW DFT in VASP 6.6.1, as the difference of total energies with and without a core hole, corrected on a surface for the hole's periodic images. Each functional takes the same structure, which r²SCAN+rVV10 in our DFT code relaxed, mostly from a learned potential's proposal. Each element's binding energies are tied to one measured line, so the functionals' agreement on their size shows little, and it's their changes between members that test them. The runs have a frozen core, and on our test molecules r²SCAN's 2p shifts of Al, Si, P and S were on average 6 to 7% larger than all-electron PySCF's, by up to 0.6 eV, and some metals' were off by as large a share or more. A small shift whose initial- and final-state parts nearly cancel can be off by a larger one. A member with unlike atoms of an element gives the sort that its note names. Unless the quantity names an element, that atom can be of another element from one member to the next, as the one that binds comes first. Outside metals each face has its own zero, its vacuum level, so a change of binding energy between faces includes that of their potentials, and spectra wouldn't show it as it stands. Members can differ in their site and coverage, and their own records have the known errors."], "members": [{"member": "bare monoclinic HfO₂(-111)", "note": "2p3/2 of Cl in TaCl5, bonded to Ta, and to Hf of the surface; counted from free TaCl5's Cl bonded to Ta (the mean of 5 such atoms, at 205.97 eV in r²SCAN, which lie from 205.54 to 206.26); its sort is unchecked against measurements", "r²SCAN": -1.99, "HSE06": -1.99, "PBEsol": -1.98}, {"member": "fluorinated monoclinic HfO₂(-111), with 18.3 F per nm²", "note": "2p3/2 of Cl in TaCl5, bonded to Ta, and to Hf of the surface; counted from free TaCl5's Cl bonded to Ta (the mean of 5 such atoms, at 205.97 eV in r²SCAN, which lie from 205.54 to 206.26); its own record has a doubt; its sort is unchecked against measurements", "r²SCAN": 0.19, "HSE06": 0.26, "PBEsol": 0.11}, {"member": "hydroxylated monoclinic HfO₂(-111), with 2.3 terminal OH and 2.3 bridging OH per nm²", "note": "2p3/2 of Cl in TaCl5, bonded to Ta, and to Hf of the surface; the mean of 1 at -2.17 and 1 at -1.74 in r²SCAN; counted from free TaCl5's Cl bonded to Ta (the mean of 5 such atoms, at 205.97 eV in r²SCAN, which lie from 205.54 to 206.26); its sort is unchecked against measurements", "r²SCAN": -1.95, "HSE06": -1.95, "PBEsol": -1.97}], "agreement": {"margin": 0.1, "all methods": {"on_each_member's_sign": {"agree": 3, "disagree": 0}, "on_each_pair's_order": {"agree": 2, "disagree": 0, "too_close_to_tell": 1}}, "HSE06 against r²SCAN": {"on_each_member's_sign": {"agree": 3, "disagree": 0}, "on_each_pair's_order": {"agree": 2, "disagree": 0, "too_close_to_tell": 1}, "mean_difference": 0.0233, "mean_absolute_difference_as_percent_of_the_mean_size": 1.7, "mean_absolute_difference_in_changes_between_members_as_percent_of_their_mean_size": 3.2}, "PBEsol against r²SCAN": {"on_each_member's_sign": {"agree": 3, "disagree": 0}, "on_each_pair's_order": {"agree": 2, "disagree": 0, "too_close_to_tell": 1}, "mean_difference": -0.03, "mean_absolute_difference_as_percent_of_the_mean_size": 2.7, "mean_absolute_difference_in_changes_between_members_as_percent_of_their_mean_size": 4.1}}}, {"quantity": "shift from the substrate's own line, of a surface atom that the species has changed, in eV", "methods_and_checks": ["Plane-wave PAW DFT in VASP 6.6.1, as the difference of total energies with and without a core hole, corrected on a surface for the hole's periodic images. Each functional takes the same structure, which r²SCAN+rVV10 in our DFT code relaxed, mostly from a learned potential's proposal. Each element's binding energies are tied to one measured line, so the functionals' agreement on their size shows little, and it's their changes between members that test them. The runs have a frozen core, and on our test molecules r²SCAN's 2p shifts of Al, Si, P and S were on average 6 to 7% larger than all-electron PySCF's, by up to 0.6 eV, and some metals' were off by as large a share or more. A small shift whose initial- and final-state parts nearly cancel can be off by a larger one. A member with unlike atoms of an element gives the sort that its note names. Unless the quantity names an element, that atom can be of another element from one member to the next, as the one that binds comes first. Outside metals each face has its own zero, its vacuum level, so a change of binding energy between faces includes that of their potentials, and spectra wouldn't show it as it stands. Members can differ in their site and coverage, and their own records have the known errors."], "members": [{"member": "bare monoclinic HfO₂(-111)", "note": "4f7/2 of surface Hf bonded to 6 O, and to Cl of the species; its sort is unchecked against measurements", "r²SCAN": 0.12, "HSE06": 0.14, "PBEsol": 0.09}, {"member": "fluorinated monoclinic HfO₂(-111), with 18.3 F per nm²", "note": "4f7/2 of surface Hf bonded to 5 F and 2 O, and to Cl of the species; its own record has a doubt; its sort is unchecked against measurements. Its energy was slow to settle, probably as electrons drifted into a level that the hole pulls down, so every functional's value may include some or all of that transfer.", "r²SCAN": 1.93, "HSE06": 2.01, "PBEsol": 1.8}, {"member": "hydroxylated monoclinic HfO₂(-111), with 2.3 terminal OH and 2.3 bridging OH per nm²", "note": "4f7/2 of surface Hf bonded to 6 O, and to Cl of the species; its sort is unchecked against measurements", "r²SCAN": 0.21, "HSE06": 0.23, "PBEsol": 0.17}], "agreement": {"margin": 0.1, "all methods": {"on_each_member's_sign": {"agree": 2, "disagree": 0, "too_close_to_tell": 1}, "on_each_pair's_order": {"agree": 2, "disagree": 0, "too_close_to_tell": 1}}, "HSE06 against r²SCAN": {"on_each_member's_sign": {"agree": 3, "disagree": 0}, "on_each_pair's_order": {"agree": 2, "disagree": 0, "too_close_to_tell": 1}, "mean_difference": 0.04, "mean_absolute_difference_as_percent_of_the_mean_size": 5.3, "mean_absolute_difference_in_changes_between_members_as_percent_of_their_mean_size": 3.3}, "PBEsol against r²SCAN": {"on_each_member's_sign": {"agree": 2, "disagree": 0, "too_close_to_tell": 1}, "on_each_pair's_order": {"agree": 2, "disagree": 0, "too_close_to_tell": 1}, "mean_difference": -0.0667, "mean_absolute_difference_as_percent_of_the_mean_size": 8.8, "mean_absolute_difference_in_changes_between_members_as_percent_of_their_mean_size": 5.5}}}]}